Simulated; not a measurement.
{"formula": "SrZn2Cl6", "space_group": "C2/c", "property": "electric field gradients and quadrupole couplings", "method": {"name": "r²SCAN+rVV10", "program": "dft", "known_error": "In our tests on 74 crystals, 83 quadrupole couplings of various elements lay typically 10% from the measured ones, and within 25% four times in five, though small ones can be far off."}, "notes": ["The gradients are for atoms at rest. Vzz is the tensor's principal value of largest size. A coupling is the size of eQVzz/h, for the isotope's tabulated quadrupole moment Q (Stone, IAEA, INDC(NDS)-0833, 2021). A site's number counts its element's sites in the structure's order.", "The remaining notes are on the crystal's structure and ground state.", "The gap of a halide in r²SCAN+rVV10 is typically 25 to 35% too narrow, by our tests."], "caution": "The crystal's structure or ground state is in some doubt; see the notes after the results.", "structure": {"cell": {"a": 13.235, "b": 10.914, "c": 6.802, "beta": 109.98}, "sites": [["Sr", "4e", 0, 0.1617, 0.25], ["Zn", "8f", 0.1968, 0.4293, 0.2148], ["Cl", "8f", 0.1232, 0.0533, 0.6544], ["Cl", "8f", 0.1208, 0.2715, 0.0167], ["Cl", "8f", 0.1398, 0.4001, 0.4998]], "relaxed_in": "r²SCAN+rVV10", "starting_structure": "a calculated one from the Alexandria database"}, "values": {"sites": {"Sr": {"Vzz_1e21_V_per_m2": -5.69, "asymmetry": 0.21, "isotope": "87Sr", "quadrupole_coupling_size_MHz": 42.0, "highest_NQR_line_MHz": 6.97}, "Zn": {"Vzz_1e21_V_per_m2": -4.77, "asymmetry": 0.34, "isotope": "67Zn", "quadrupole_coupling_size_MHz": 14.1, "highest_NQR_line_MHz": 4.13}, "Cl1": {"Vzz_1e21_V_per_m2": 11.2, "asymmetry": 0.65, "Vzz_axis": "towards a neighbouring Zn", "isotope": "35Cl", "quadrupole_coupling_size_MHz": 22.1, "highest_NQR_line_MHz": 11.8}, "Cl2": {"Vzz_1e21_V_per_m2": 11.4, "asymmetry": 0.39, "Vzz_axis": "towards a neighbouring Zn", "isotope": "35Cl", "quadrupole_coupling_size_MHz": 22.6, "highest_NQR_line_MHz": 11.6}, "Cl3": {"Vzz_1e21_V_per_m2": -10.9, "asymmetry": 0.65, "Vzz_axis": "at 88° to its shortest bond (to Zn)", "isotope": "35Cl", "quadrupole_coupling_size_MHz": 21.5, "highest_NQR_line_MHz": 11.5}}}, "ground_state": {"method": "r²SCAN+rVV10", "program": "dft", "energy_above_hull_meV_per_atom": 49, "magnetic_order": "none"}, "notes_on_the_results": {"notes": ["By Löwdin's projections, Cl1's p orbital along the axis of Vzz holds 1.78 electrons, and the two across it 1.90 each on average; Cl2's p orbital along the axis of Vzz holds 1.77 electrons, and the two across it 1.91 each on average; Cl3's p orbital along the axis of Vzz holds 1.96 electrons, and the two across it 1.83 each on average. These counts move charge from anions to cations, so they compare only between sites with like neighbours, and to about 0.03 electron. In our tests an imbalance of under 0.2 electron followed the gradient poorly.", "The remaining notes are on the crystal's structure and ground state.", "The crystal's relaxation moved far from the starting structure."]}, "run_times": {"this_property": ["r²SCAN+rVV10 single point with electric field gradients (18 atoms, 96 k-points): 15 s on 16 vCPUs (Intel Xeon).", "r²SCAN+rVV10 single point (18 atoms, 96 k-points): 16 s on 16 vCPUs (Intel Xeon).", "Together these used 8.3 vCPU-minutes."]}}